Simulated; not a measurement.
{"formula": "BaCaWF7", "space_group": "P2_1/c", "property": "orbital make-up of the electronic states", "method": {"name": "r²SCAN+U (U = 3 eV on W), with Löwdin's projections of the states", "program": "our DFT code", "known_error": "In our tests on eleven compounds of Cr to Ni, VASP's U, which acts on other orbitals than our DFT code's, gave the d states 1 to 9 points more of the valence edge, in one made the lowest empty state another band's, and moved the d states' centre up by up to 0.4 eV and the anion's p down by up to 0.6 in the five where those were compared, while another choice of orbitals often changes a share by 10 to 60% of itself."}, "notes": ["Our DFT code projects the states on free atoms' orbitals, made orthogonal by Löwdin's method, and our own script averages over energy, so counts and shares are approximate.", "A shell's centre is the mean energy of the middle 80% of its filled states, over all its element's atoms, and its marks are the means around their 10% and 90% points. Its count includes its share of the bonds, so a formally empty shell has one too.", "What a shell has below the lowest energy that is counted, as in the 2s bands of N, O and F, is left out, so its count can be short.", "Energies are from the valence-band top, and states are counted down to −12 eV, or −17 for Ba 5p. A shell may have gaps between its marks, so its centre is a mean and needn't be a level. Weight in a distant band can pull a mark far out, and the centre too.", "The U lowers the filled states of the shell that it acts on and raises the empty ones, so these figures depend on its size.", "The shares of the highest filled and the lowest empty state are means over any states that are degenerate with them. Those within 0.3 eV can differ, since a flatter band nearby can outweigh that state.", "The empty d shells of Ba and Ca are projected on for the shares, and not for the counts.", "The d shells of Ba and Ca are wide enough to take in part of the neighbours' states, so their weight in the filled states can be too high.", "These states are calculated without spin–orbit coupling, which would split Ba 5p and W 5d.", "The remaining notes are on the crystal's structure and ground state.", "The gap in r²SCAN+U may be too narrow, but a U on Mo or W can also open a gap in a crystal that is really a metal.", "The magnetic orders were compared without spin–orbit coupling, which is strong on W, and can change which is lowest.", "r²SCAN+U can choose the wrong magnetic order, or give one to a crystal that really has none."], "caution": "Some of these results are doubtful; see the notes after them.", "values": {"filled_shells": {"Ba 5p": {"electrons_per_atom": 6.0, "centre_eV": -11.72, "lower_mark_eV": -11.8, "upper_mark_eV": -10.9}, "W 5d": {"electrons_per_atom": 3.8, "centre_eV": -2.46, "lower_mark_eV": -6.4, "upper_mark_eV": 0.0}, "F 2p": {"electrons_per_atom": 5.7, "centre_eV": -4.83, "lower_mark_eV": -6.3, "upper_mark_eV": -3.6}}, "shares_within_0.3_eV_of_the_valence_band_top_percent": {"W 5d": 73, "F 2p": 25, "the rest": 2}, "shares_within_0.3_eV_of_the_conduction_band_bottom_percent": {"W 5d": 3, "F 2p": 3, "Ba 5d": 1, "Ca 3d": 1, "the rest": 91}, "shares_of_the_highest_filled_state_percent": {"W 5d": 72, "F 2p": 26, "the rest": 1}, "shares_of_the_lowest_empty_state_percent": {"W 5d": 2, "F 2p": 2, "Ca 3d": 1, "Ba 5d": 1, "the rest": 94}}, "structure": {"cell": {"a": 5.749, "b": 10.933, "c": 9.673, "beta": 90.62}, "sites": [["Ba", "4e", 0.2273, 0.151, 0.4769], ["Ca", "4e", 0.1946, 0.572, 0.3581], ["W", "4e", 0.3049, 0.656, 0.7035], ["F", "4e", 0.0035, 0.7438, 0.7747], ["F", "4e", 0.0851, 0.5183, 0.1465], ["F", "4e", 0.1595, 0.5073, 0.6005], ["F", "4e", 0.2034, 0.7346, 0.5185], ["F", "4e", 0.3869, 0.1055, 0.8891], ["F", "4e", 0.4184, 0.5588, 0.8746], ["F", "4e", 0.4873, 0.6931, 0.279]], "relaxed_in": "r²SCAN+U (U = 3 eV on W)", "starting_structure": "a calculated one from the Alexandria database"}, "ground_state": {"method": "r²SCAN+U", "program": "our DFT code", "energy_above_hull_meV_per_atom": 67, "magnetic_order": "antiferromagnetic", "kind_of_order_is_decided_in_this_method": false}, "notes_on_the_results": {"notes": ["The highest energy at which Ba 5p holds most of the states is −11.54 eV, and the next band begins 4.65 eV above that.", "The rest of the states lies in shells that aren't named, such as most elements' outer s, or in no orbital, as between the atoms. At the conduction-band bottom it is so large that the named shells are a poor description. Most metals' empty p shells aren't projected on, so their neighbours' counts and shares take in part of that weight.", "The remaining notes are on the crystal's structure and ground state.", "The lowest calculated mixture of competing phases rests on the fitted energy of W, with which that metal's compounds are usually off by 0.1 eV for each of its atoms, and seldom by over 0.3. Alloys and other metal-rich compounds of W are left out in r²SCAN+U, and one of them might lower the mixture.", "The magnetic order is undecided, since the lowest states are too close to rank with confidence.", "The gap depends on the order: in r²SCAN+U and on the same k-points, another state, with a net moment of 1.5 μB per formula unit, has a gap that is 0.13 eV narrower.", "The ground state's band edges weren't searched for again with spin–orbit coupling, so its gap with that may be too wide."]}, "run_times": {"this_property": ["Our DFT code, r²SCAN+U single point with density of states, 2 runs (40 atoms, 45 k-points, 300-point k-mesh for the density of states, spin-polarised): 4.0 to 11 min each on 16 vCPUs.", "Of these, the runs added for the analysis of the shells (methods run: r²SCAN+U) used 2.9 vCPU-hours.", "Of these, the runs added for the analysis of the band edges (methods run: r²SCAN+U) used 64 vCPU-minutes.", "A calculation may also rest on runs that weren't added for it."]}}